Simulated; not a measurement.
{"material": "amorphous SiO₂/largely crystalline HfO₂ with an oxide layer of 75% Ga and 25% Pr", "family": "dipole layers between amorphous silica and largely crystalline hafnia", "design": {"dopant": "Ga", "codopant": "Pr", "share": 25}, "added_cations_1e14_per_cm2": {"Ga": 5.44, "Pr": 1.81}, "method": "Learned potentials made this structure. NEP89 quenched the two films, and PET-MAD relaxed them, and then, with every mass set to 25 u, melted the middle of the stack at 5000 K, held it at 3200 K for 4.5 ps, cooled it to 1400 K in 9 ps and then to 100 K, and relaxed it. r²SCAN in our DFT code at 500 eV (PAW, Γ point, dipole correction) then relaxed it for up to 12 steps, towards 0.12 eV/Å. Atoms tagged 0 stayed where the potentials put them, and those tagged 2 moved as one body. The undoped stacks' and crystalline oxides' values were calculated beforehand in our DFT code, with the same PAW files. A threshold shift is the vacuum step of a blank, which is the same stack with a layer of HfO₂, less this stack's. The learned potential is poor for open 4f shells, so it melted La in place of Pr, and only the DFT relaxation tells the two apart. There Pr is trivalent, with its 4f electrons held in the core, so their levels are left out of the gap.", "check_against_measurements": "This method missed its check: for six elements, differences between mean shifts were 0.32 V off, where 0.25 was allowed and predicting no change gives 0.44. That supports a large change's direction, and not its size. The other quantities are unchecked. No measured shift was compared for Ga. No measured shift was compared for Pr.", "limits": "There is no silicon channel, gate metal or fixed charge, and the layer was put at the interface by hand. The potentials have no explicit long-range electrostatics. PET-MAD's energies favour large dipoles more than r²SCAN's do, so it probably exaggerates differences between layers. The slab's free faces can set its gap. The melt's height is fixed by an assumed volume for each oxide, which the added thickness mostly repeats.", "note": "This is one small glass. Its step scatters from glass to glass by 0.6 to 1.2 V, depending on the layer, so only the mean of many is a prediction. A state's shares are as our DFT code divides it among the atoms, and another division would give other shares.", "caution": "Some of these results are doubtful; see the notes after them.", "zero_of_the_shifts": "The blank only adds HfO₂ to HfO₂, which should shift nothing, yet its vacuum step lies 0.26 ± 0.05 V from that of the stack with no layer, for an unknown cause. So the zero of these shifts is unsure by about that much, and those from the blank were mostly more negative than the measured ones. This layer's mean shift is negative from the blank and positive from the stack with no layer, so the calculation doesn't show which way it moves a threshold.", "threshold_shift_of_all_cells_V": {"mean": -0.034, "standard_error": 0.068, "cells": 127, "mean_from_the_stack_with_no_layer": 0.227}, "r2SCAN": {"vacuum_step_hafnia_less_silica_eV": -1.779, "slab_gap_eV": 4.375, "highest_filled_state_shares": {"Si": 0.03, "O": 0.95, "Hf": 0.0, "Ga": 0.01, "Pr": 0.01}, "lowest_empty_state_shares": {"Si": 0.0, "O": 0.43, "Hf": 0.53, "Ga": 0.04, "Pr": 0.0}, "threshold_shift_V": 0.178, "largest_force_left_eV_per_angstrom": 0.11, "dopants": {"Ga": {"effective_coordination_number": 3.96, "oxygen_bond_angstrom": 1.859, "share_of_its_oxygens_on_Si": 0.32, "share_of_its_oxygens_on_Hf": 0.64}, "Pr": {"effective_coordination_number": 4.88, "oxygen_bond_angstrom": 2.417, "share_of_its_oxygens_on_Si": 0.55, "share_of_its_oxygens_on_Hf": 0.45}}, "Si_O_Si_bridges": 41, "oxygens_on_one_Si": 14, "O_O_bonds": 0}, "structure_from_the_learned_potentials": {"cell_angstrom": [10.5, 10.5, 29.0], "elements": "Si Si Si Si O Si O O O O O O O O Si O Si O O O O Si Si O Si O Si Si O Si O Si O O Si O O Si Si O Si O O O Si O Si O O O O O O O O Si O O O Si O O O O O O Si O O O Si O O O O Hf Hf Hf O O Hf O Hf O Hf O O Hf O O Hf Hf O O Hf Hf O O Hf Hf O O O O Hf O O Hf O Hf O O Hf O O O O O O O Hf O O O O Hf Hf O O O O O Hf Hf O O O O O O O O Hf Hf O Ga O O Ga O Ga O O Pr Ga O Ga O O Ga Pr O O O", "tags": "10110101010010101001100110010000001010010001110011011111001011010101111012222222211112211112212111111122111221212121221211121121221112221212222211111111111111111111", "positions_angstrom": [[5.094, 0.997, 11.131], [0.029, 0.477, 6.372], [1.324, 3.453, 14.364], [1.309, 1.154, 9.991], [0.359, 4.674, 5.732], [9.364, 2.68, 11.126], [9.82, 3.483, 7.754], [9.271, 3.784, 12.26], [0.684, 6.24, 7.942], [6.671, 0.87, 11.371], [0.181, 1.954, 5.72], [3.672, 9.9, 8.024], [0.27, 7.562, 10.218], [10.15, 7.222, 5.743], [4.46, 3.851, 9.691], [7.643, 7.976, 5.821], [10.383, 6.144, 9.368], [6.54, 6.491, 7.619], [8.519, 3.264, 5.452], [4.603, 10.272, 10.225], [2.28, 1.082, 11.256], [5.299, 6.483, 8.631], [2.772, 0.63, 7.422], [1.701, 3.28, 12.817], [8.068, 0.023, 11.436], [7.267, 3.893, 7.674], [9.726, 9.904, 8.892], [1.071, 6.668, 14.041], [4.418, 3.445, 8.123], [9.18, 8.419, 6.248], [9.658, 9.838, 5.572], [4.358, 3.107, 6.553], [4.987, 6.878, 5.541], [2.139, 1.494, 8.65], [1.586, 7.946, 11.182], [1.559, 10.446, 6.58], [4.331, 0.532, 12.543], [0.732, 6.16, 6.312], [6.57, 6.749, 6.031], [5.207, 7.973, 9.244], [3.713, 6.039, 6.203], [9.44, 8.628, 7.867], [3.912, 6.239, 7.807], [3.049, 4.293, 10.272], [4.008, 9.046, 9.384], [1.938, 9.236, 12.125], [8.556, 4.02, 8.629], [9.779, 0.637, 7.816], [4.904, 2.502, 10.541], [9.381, 0.145, 18.101], [2.232, 6.563, 5.81], [9.151, 1.205, 11.741], [5.402, 5.227, 9.699], [8.369, 0.756, 15.632], [8.372, 3.051, 9.902], [5.769, 2.883, 16.004], [7.074, 5.351, 5.381], [8.817, 5.601, 8.952], [10.346, 2.846, 14.869], [9.993, 3.36, 6.143], [0.354, 5.034, 10.397], [0.395, 2.466, 10.406], [3.708, 4.437, 5.855], [0.569, 10.221, 9.774], [3.584, 1.677, 6.464], [9.981, 7.046, 14.385], [7.146, 3.866, 6.049], [1.451, 6.808, 12.426], [2.795, 8.166, 10.066], [8.498, 9.921, 9.964], [2.693, 0.136, 12.513], [5.812, 2.971, 5.819], [7.834, 2.924, 19.682], [0.825, 6.699, 23.566], [7.829, 6.699, 23.559], [4.328, 0.08, 22.089], [6.078, 2.745, 23.189], [7.828, 0.082, 22.09], [6.078, 4.215, 21.796], [9.58, 6.744, 21.604], [9.577, 2.744, 23.196], [5.01, 1.487, 15.61], [4.321, 9.66, 18.294], [9.717, 5.323, 18.138], [0.723, 9.653, 18.166], [6.079, 6.743, 21.604], [9.579, 4.216, 21.805], [4.095, 4.603, 18.032], [0.704, 8.158, 19.755], [4.28, 5.666, 19.927], [7.711, 9.518, 18.064], [7.828, 5.33, 22.086], [7.824, 3.892, 23.616], [0.977, 5.649, 19.903], [0.828, 5.332, 22.092], [7.884, 4.337, 18.222], [0.661, 2.817, 19.875], [4.335, 8.216, 19.824], [2.946, 0.918, 15.781], [2.616, 1.971, 19.508], [7.664, 8.554, 16.116], [7.756, 0.35, 19.959], [2.575, 1.496, 21.607], [2.577, 9.468, 21.805], [9.496, 1.641, 19.504], [0.896, 0.373, 19.796], [6.107, 0.239, 17.993], [0.826, 0.082, 22.092], [6.08, 1.492, 21.606], [6.001, 6.943, 19.546], [2.574, 6.747, 21.608], [3.941, 9.482, 16.204], [4.328, 5.331, 22.088], [7.819, 5.587, 19.913], [4.33, 6.697, 23.562], [6.111, 5.563, 17.996], [9.577, 9.467, 21.8], [4.329, 3.89, 23.615], [4.368, 0.453, 19.978], [6.079, 9.465, 21.8], [6.104, 1.713, 19.439], [4.651, 4.018, 16.263], [3.174, 6.385, 17.62], [0.827, 1.45, 23.567], [5.068, 6.988, 15.3], [9.657, 6.918, 19.472], [2.578, 2.744, 23.192], [7.91, 9.573, 12.704], [7.826, 9.141, 23.617], [0.825, 9.142, 23.617], [3.055, 0.869, 17.898], [2.297, 3.659, 18.178], [2.578, 7.16, 19.509], [2.577, 7.995, 23.193], [4.328, 9.139, 23.616], [0.828, 3.892, 23.619], [7.897, 8.074, 19.447], [7.828, 1.45, 23.566], [5.881, 8.187, 17.88], [4.327, 1.448, 23.561], [2.578, 4.217, 21.803], [9.577, 1.496, 21.61], [6.078, 7.993, 23.189], [9.577, 7.994, 23.19], [6.897, 3.288, 14.931], [1.567, 4.001, 11.185], [6.533, 2.839, 17.523], [2.259, 0.379, 14.015], [9.185, 7.432, 15.975], [2.368, 2.784, 15.368], [9.901, 1.545, 16.195], [2.02, 7.518, 14.998], [9.574, 2.805, 17.687], [8.707, 4.442, 14.276], [0.612, 4.208, 18.668], [1.032, 5.081, 14.5], [3.511, 7.621, 15.994], [2.488, 8.73, 18.143], [0.913, 0.447, 16.522], [6.412, 6.939, 16.443], [6.781, 10.347, 14.54], [9.897, 8.068, 17.568], [8.009, 5.934, 16.233], [4.456, 2.974, 19.377]]}, "structure_after_r2SCAN": {"cell_angstrom": [10.5, 10.5, 29.0], "elements": "Si Si Si Si O Si O O O O O O O O Si O Si O O O O Si Si O Si O Si Si O Si O Si O O Si O O Si Si O Si O O O Si O Si O O O O O O O O Si O O O Si O O O O O O Si O O O Si O O O O Hf Hf Hf O O Hf O Hf O Hf O O Hf O O Hf Hf O O Hf Hf O O Hf Hf O O O O Hf O O Hf O Hf O O Hf O O O O O O O Hf O O O O Hf Hf O O O O O Hf Hf O O O O O O O O Hf Hf O Ga O O Ga O Ga O O Pr Ga O Ga O O Ga Pr O O O", "tags": "10110101010010101001100110010000001010010001110011011111001011010101111012222222211112211112212111111122111221212121221211121121221112221212222211111111111111111111", "positions_angstrom": [[5.146, 1.047, 11.113], [0.029, 0.477, 6.372], [1.531, 3.789, 14.226], [1.308, 1.177, 9.977], [0.359, 4.674, 5.732], [9.381, 2.668, 11.092], [9.82, 3.483, 7.754], [9.351, 3.812, 12.162], [0.684, 6.24, 7.942], [6.717, 0.96, 11.417], [0.181, 1.954, 5.72], [3.672, 9.9, 8.024], [0.279, 7.641, 10.177], [10.15, 7.222, 5.743], [4.479, 3.878, 9.671], [7.643, 7.976, 5.821], [10.368, 6.198, 9.348], [6.54, 6.491, 7.619], [8.519, 3.264, 5.452], [4.743, 10.324, 10.165], [2.339, 1.151, 11.198], [5.299, 6.483, 8.631], [2.772, 0.63, 7.422], [1.852, 3.493, 12.703], [8.082, 0.047, 11.44], [7.267, 3.893, 7.674], [9.726, 9.904, 8.892], [1.46, 6.966, 13.873], [4.418, 3.445, 8.123], [9.18, 8.419, 6.248], [9.658, 9.838, 5.572], [4.358, 3.107, 6.553], [4.987, 6.878, 5.541], [2.139, 1.494, 8.65], [1.627, 8.065, 11.09], [1.559, 10.446, 6.58], [4.368, 0.526, 12.505], [0.732, 6.16, 6.312], [6.57, 6.749, 6.031], [5.239, 7.975, 9.251], [3.713, 6.039, 6.203], [9.44, 8.628, 7.867], [3.912, 6.239, 7.807], [3.052, 4.347, 10.154], [4.09, 9.099, 9.366], [1.89, 9.348, 12.102], [8.556, 4.02, 8.629], [9.779, 0.637, 7.816], [4.923, 2.555, 10.56], [9.882, 0.62, 18.038], [2.232, 6.563, 5.81], [9.209, 1.193, 11.725], [5.435, 5.238, 9.699], [8.516, 0.934, 15.816], [8.366, 3.022, 9.881], [6.103, 3.456, 15.694], [7.074, 5.351, 5.381], [8.817, 5.601, 8.952], [10.55, 3.219, 14.705], [9.993, 3.36, 6.143], [0.342, 5.125, 10.399], [0.408, 2.495, 10.368], [3.708, 4.437, 5.855], [0.561, 10.246, 9.784], [3.584, 1.677, 6.464], [10.419, 7.488, 14.156], [7.146, 3.866, 6.049], [1.727, 6.887, 12.249], [2.837, 8.295, 10.027], [8.491, 9.93, 9.966], [2.699, 0.223, 12.474], [5.812, 2.971, 5.819], [8.23, 3.606, 19.418], [1.283, 7.413, 23.257], [8.286, 7.412, 23.25], [4.786, 0.794, 21.779], [6.535, 3.458, 22.88], [8.285, 0.796, 21.781], [6.535, 4.929, 21.487], [10.038, 7.457, 21.294], [10.034, 3.458, 22.886], [5.333, 2.056, 15.302], [4.764, 10.29, 18.028], [10.195, 5.861, 17.88], [1.231, 10.267, 17.955], [6.536, 7.456, 21.294], [10.036, 4.929, 21.496], [4.657, 5.147, 17.733], [1.185, 8.798, 19.482], [4.767, 6.327, 19.612], [8.115, 10.282, 17.573], [8.286, 6.043, 21.776], [8.281, 4.606, 23.307], [1.492, 6.321, 19.608], [1.286, 6.045, 21.782], [8.334, 4.936, 17.894], [1.06, 3.463, 19.46], [4.799, 8.882, 19.545], [3.229, 1.399, 15.516], [3.014, 2.589, 19.201], [8.116, 8.936, 15.858], [8.133, 1.049, 19.65], [3.032, 2.209, 21.297], [3.034, 10.182, 21.496], [9.873, 2.288, 19.201], [1.428, 1.032, 19.558], [6.464, 0.93, 17.689], [1.283, 0.796, 21.782], [6.537, 2.206, 21.296], [6.517, 7.653, 19.226], [3.032, 7.46, 21.298], [4.394, 10.065, 15.832], [4.785, 6.044, 21.778], [8.266, 6.269, 19.584], [4.787, 7.41, 23.252], [6.568, 6.253, 17.666], [10.034, 10.18, 21.49], [4.786, 4.603, 23.305], [4.779, 1.104, 19.671], [6.536, 10.178, 21.49], [6.515, 2.383, 19.158], [5.026, 4.663, 15.855], [3.74, 6.958, 17.301], [1.285, 2.163, 23.257], [5.629, 7.874, 14.962], [10.106, 7.59, 19.123], [3.035, 3.458, 22.882], [7.863, 9.599, 12.7], [8.284, 9.854, 23.307], [1.282, 9.856, 23.308], [3.376, 1.403, 17.598], [2.804, 4.299, 17.874], [3.09, 7.772, 19.195], [3.034, 8.708, 22.884], [4.786, 9.853, 23.306], [1.285, 4.606, 23.31], [8.392, 8.723, 18.979], [8.285, 2.163, 23.256], [6.294, 8.882, 17.552], [4.784, 2.161, 23.251], [3.035, 4.93, 21.493], [10.035, 2.209, 21.3], [6.536, 8.706, 22.88], [10.034, 8.707, 22.88], [7.354, 3.79, 14.758], [1.58, 4.071, 11.058], [6.731, 3.562, 17.301], [2.282, 0.646, 13.937], [9.67, 7.898, 15.752], [2.678, 3.25, 15.182], [10.064, 1.94, 15.979], [2.542, 7.777, 14.702], [9.685, 3.261, 17.351], [9.081, 4.969, 13.995], [1.188, 4.937, 18.401], [1.251, 5.408, 14.385], [3.967, 8.153, 15.742], [2.976, 9.272, 17.773], [1.198, 1.019, 16.295], [6.888, 7.448, 16.166], [6.662, 10.419, 14.476], [10.528, 8.567, 17.23], [8.483, 6.375, 15.977], [4.843, 3.608, 19.167]]}, "notes_on_the_results": {"known_limit": "Where our DFT code holds a lanthanide's 4f shell in the core, it uses pslibrary's PAW files with an added f projector. That projector was set by agreement with VASP, so a repeat in VASP isn't wholly independent. "}, "run_times": ["melt and quench of 2 cells with the learned potential PET-MAD, 64 runs (164 atoms): 2,189 to 5,315 s each on 4 vCPUs (AMD EPYC, Intel Xeon).", "r²SCAN relaxation in our DFT code, 127 runs (164 atoms): 112 to 1,288 s each on 16 vCPUs (AMD EPYC, Intel Xeon).", "HSE06 single point in our DFT code, 4 runs (164 atoms): 423 to 804 s each on 16 vCPUs (AMD EPYC, Intel Xeon).", "r²SCAN relaxation in our DFT code (164 atoms): 599 s on 16 vCPUs (AMD EPYC)."]}